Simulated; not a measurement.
{"formula": "Li3P11", "space_group": "Cm", "property": "effective masses", "method": {"name": "r²SCAN without spin–orbit coupling or phonons, as the bare bands' conductivity masses, averaged over each edge's carriers at 300 K", "program": "The DFT code and BoltzTraP2 26.3.1", "known_error": "In our tests against HSE06 with spin–orbit coupling, r²SCAN's mean masses were 8% off for the electrons of 12 semiconductors and 13% off for the holes of nine, which were mostly too light."}, "notes": ["A carrier's mass is the harmonic mean over directions.", "The distance to the next band is the least at one k-point, among the states within 0.1 eV of the edge.", "Coordinates of k are in the reciprocal axes of the conventional cell.", "The remaining notes are on the crystal's structure and ground state.", "The gap in r²SCAN is typically 20 to 30% too narrow, by our tests."], "values": {"electron_mass_mₑ": 0.67, "electron_masses_by_direction_mₑ": {"at 4° from a": 0.5, "at 4° from the normal to the ab plane": 0.69, "along b": 0.99}, "electron_density_of_states_mass_mₑ": 1.1, "effective_density_of_conduction_states_at_300_K_per_cm3": 2.9e+19, "conduction_bottom_at": "near k = (0.53, 0, −0.36)", "distance_to_the_next_conduction_band_eV": 0.37, "hole_mass_mₑ": 0.72, "hole_masses_by_direction_mₑ": {"at 11° from a": 0.45, "along b": 0.85, "at 11° from the normal to the ab plane": 1.3}, "hole_density_of_states_mass_mₑ": 0.73, "effective_density_of_valence_states_at_300_K_per_cm3": 1.6e+19, "valence_top_at": "Γ", "distance_to_the_next_valence_band_eV": 0.46}, "structure": {"cell": {"a": 13.093, "b": 7.502, "c": 6.77, "beta": 119.1}, "sites": [["Li", "2a", 0, 0, 0], ["Li", "2a", 0.294, 0, 0.0249], ["Li", "2a", 0.5876, 0, 0.8131], ["P", "2a", 0.0853, 0, 0.7222], ["P", "2a", 0.4963, 0, 0.0639], ["P", "2a", 0.8104, 0, 0.0473], ["P", "4b", 0.0232, 0.245, 0.5309], ["P", "4b", 0.0839, 0.2707, 0.2735], ["P", "4b", 0.2674, 0.3493, 0.4995], ["P", "4b", 0.3363, 0.2762, 0.2709]], "relaxed_in": "r²SCAN", "starting_structure": "a calculated one from the Open Quantum Materials Database"}, "ground_state": {"method": "r²SCAN", "program": "dft", "energy_above_hull_meV_per_atom": 0, "magnetic_order": "none"}, "run_times": {"this_property": ["r²SCAN single point with band energies, 6 runs (14 atoms, 30 k-points): from 5 s (bands at 56 k-points) to 39 s (bands at 320 k-points) on 16 vCPUs, summing to 2.0 min.", "r²SCAN single point with band energies (14 atoms, 30 k-points, bands at 1 k-point): 12 s on 4 vCPUs (Intel Xeon).", "BoltzTraP2, band interpolation and Boltzmann transport (14 atoms, 3 bands, 631 irreducible k-points): 30 s on 4 vCPUs (AMD EPYC).", "Together these used 35 vCPU-minutes."]}}